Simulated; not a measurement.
{"formula": "Mn2PdPt3", "space_group": "Pmc2_1", "property": "orbital make-up of the electronic states", "method": {"name": "r²SCAN, with Löwdin's projections of the states", "program": "our DFT code", "known_error": "In our tests on 61 crystals, our DFT code and VASP agreed within 0.05 eV on a centre and 1 point on a share nine times in ten, but another choice of orbitals often changes a share by 10 to 60% of itself, and typically moves a centre by 0.1 eV, or by 0.3 for an early metal's d and 0.7 for a metal's p."}, "notes": ["Our DFT code projects the states on free atoms' orbitals, made orthogonal by Löwdin's method, and our own script averages over energy, so counts and shares are approximate.", "A shell's centre is the mean energy of the middle 80% of its filled states, over all its element's atoms, and its marks are the means around their 10% and 90% points. Its count includes its share of the bonds, so a formally empty shell has one too.", "Energies are from the Fermi level, and states are counted down to −12 eV. A shell may have gaps between its marks, so its centre is a mean and needn't be a level. Weight in a distant band can pull a mark far out, and the centre too.", "Densities of states are of both spins, and are converged to about 5%, except beside narrow peaks and in dips. Those at the Fermi level are averaged over about 0.1 eV, so beside a steep edge they take in its tail.", "The rest of the states lies in shells that aren't named, such as most elements' outer s, or in no orbital, as between the atoms. Most metals' empty p shells aren't projected on, so their neighbours' counts and shares take in part of that weight.", "These states are calculated without spin–orbit coupling, which would split Pt 5d.", "The remaining notes are on the crystal's structure and ground state.", "r²SCAN can give a metal moments that are too large, or that the real one lacks, and can choose the wrong order.", "r²SCAN's large moments on Mn made several metals' volumes over 5% too large in our tests."], "values": {"filled_shells": {"Mn 3d": {"electrons_per_atom": 5.4, "centre_eV": -3.18, "lower_mark_eV": -5.2, "upper_mark_eV": -1.3}, "Pd 4d": {"electrons_per_atom": 9.4, "centre_eV": -3.01, "lower_mark_eV": -5.2, "upper_mark_eV": -1.0}, "Pt 5d": {"electrons_per_atom": 9.1, "centre_eV": -3.37, "lower_mark_eV": -5.7, "upper_mark_eV": -1.0}}, "states_at_the_fermi_level_per_eV_per_atom": 0.43, "mean_states_per_eV_per_atom_in_ranges_from_the_fermi_level": {"−1.5 to 0 eV": 0.96, "−0.3 to 0 eV": 0.44, "0 to 0.3 eV": 0.43, "0 to 1.5 eV": 0.38}, "shares_at_the_fermi_level_percent": {"Pt 5d": 55, "Pd 4d": 14, "Mn 3d": 11, "the rest": 20}, "states_at_the_fermi_level_per_eV_per_atom_of_its_element": {"Mn 3d": 0.14, "Pd 4d": 0.36, "Pt 5d": 0.48}}, "structure": {"cell": {"a": 3.939, "b": 8.23, "c": 5.513}, "sites": [["Mn", "2a", 0, 0.1603, 0], ["Mn", "2b", 0.5, 0.341, 0.2743], ["Pd", "2a", 0, 0.4902, 0.0285], ["Pt", "2a", 0, 0.1715, 0.5043], ["Pt", "2b", 0.5, 0.01, 0.2476], ["Pt", "2b", 0.5, 0.33, 0.7702]], "relaxed_in": "r²SCAN", "starting_structure": "a calculated one from the Alexandria database"}, "ground_state": {"method": "r²SCAN", "program": "our DFT code", "energy_above_hull_meV_per_atom": 7, "magnetic_order": "ferrimagnetic"}, "notes_on_the_results": {"notes": ["Within 1.5 eV of the Fermi level the density of states, per eV and atom and averaged over about 0.1 eV, is highest (1.31) at −1.20 eV. Within 1.5 eV of the Fermi level it is lowest (0.30) at +1.15 eV.", "The remaining notes are on the crystal's structure and ground state.", "Its opposed Mn moments are equal, as in an antiferromagnet, and it counts as ferrimagnetic only because no symmetry relates their sites."]}, "run_times": {"this_property": ["Our DFT code, r²SCAN single point with density of states (12 atoms, 315 k-points, 1,632-point k-mesh for the density of states, spin-polarised): 2.5 min on 16 vCPUs (AMD EPYC)."]}}